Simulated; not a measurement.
{"formula": "SrNiZn3", "space_group": "Pm-3m", "property": "plasma frequency and Fermi velocity", "method": {"name": "r²SCAN", "program": "The DFT code and BoltzTraP2 26.3.1", "known_error": "In our tests on 28 metals, its plasma frequencies missed the measured ones by 13% in the median and were mostly too high, most of all in the magnets Fe and FeSn, at 1.7 and 2.6 times the measured."}, "notes": ["BoltzTraP2 interpolated the bands from 1240 irreducible k-points. The sums over the Fermi surface are at 300 K, without spin–orbit coupling. The plasma frequency is Drude's, unscreened. All electrons are taken to have one mean free path λ, which isn't calculated. Correlations that make electrons heavier are left out."], "structure": {"cell": {"a": 4.628}, "sites": [["Sr", "1a", 0, 0, 0], ["Ni", "1b", 0.5, 0.5, 0.5], ["Zn", "3c", 0, 0.5, 0.5]], "relaxed_in": "r²SCAN", "starting_structure": "a calculated one from the Alexandria database"}, "values": {"plasma_frequency_eV": 3.94, "rms_fermi_velocity_1e5_m_per_s": 5.91, "resistivity_times_mean_free_path_1e-16_ohm_m2": 20.0}, "ground_state": {"method": "r²SCAN", "program": "dft", "energy_above_hull_meV_per_atom": 58, "magnetic_order": "none"}, "notes_on_the_results": {"notes": ["On their own k-mesh, these sums have 0.34 states per eV and atom at the Fermi level."]}, "run_times": {"this_property": ["r²SCAN single point with band energies, 7 runs (5 atoms, 500 k-points): from 9 s (bands at 40 k-points) to 25 s (bands at 320 k-points) on 4 vCPUs (Intel Xeon), summing to 2.2 min.", "r²SCAN single point with band energies, 2 runs (5 atoms, 500 k-points): 7 s (bands at 489 k-points) and 8 s (bands at 1,240 k-points) on 16 vCPUs.", "BoltzTraP2, band interpolation and Boltzmann transport, 5 runs (5 atoms, 5 bands): from 11 s (40 irreducible k-points) to 35 s (1,240 irreducible k-points) on 4 vCPUs (AMD EPYC), summing to 85 s.", "Together these used 18 vCPU-minutes."]}}